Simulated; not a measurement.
{"formula": "Gd3WO6(BO3)", "space_group": "P6_3", "property": "spontaneous polarisation and its reversal", "method": {"name": "r²SCAN, by the Berry phase along a path from a relaxed non-polar structure, at 0 K", "program": "The DFT code, with our own scripts for that structure, the path, the branch and the barrier", "known_error": "In our tests on 22 ferroelectric phases, the polarisation at 0 K was typically 28% from the one measured at finite temperature and usually too high, by half or more in all five with barriers under 5 meV per atom. At worst it was 6.6 times the measured one in SrBi₂Ta₂O₉ and 3.5 times in Sn₂P₂S₆, or 1.9 and 2.3 times other published values, which we took up only after seeing those misses. No measurement tests the barrier or the field."}, "notes": ["The polarisation is the change from the reference, a non-polar structure halfway to the reversed crystal, on the one branch that the Berry phase follows over 7 points of a path from there to the crystal, which are interpolated and not relaxed. It is the charge that this route carries, and one that moves other atoms, or turns whole molecules, can give another size or the opposite sign.", "The reference was relaxed with its symmetry held, and is given with its own axes, origin and order of sites.", "The reference is the top of the path. Another route could be easier.", "The ideal field comes from the path's steepest slope of the energy against the polarisation, with the whole crystal turning over at once. Real crystals switch at far lower fields, by moving the walls between domains, if they don't break down first.", "Of six far references that were found, DFT was given only the two that a learned potential, PET-OMat, chose after relaxing each itself. No value here is the potential's.", "References were sought only in the crystal's primitive cell. An antipolar order that needs a larger cell wasn't tried, and could lie far lower, even below the crystal.", "The values leave out spin–orbit coupling.", "The remaining notes are on the crystal's structure and ground state.", "In a wide-gap oxide of Ti, V, Nb, Ta, Mo or W, the gap in r²SCAN is typically 0 to 15% below the measured edge of absorption, by our tests.", "r²SCAN can choose the wrong magnetic order, or give one to a crystal that really has none."], "caution": "Some of these results are doubtful; see the notes after them.", "structure": {"cell": {"a": 8.555, "c": 5.414}, "sites": [["Gd", "6c", 0.083, 0.3583, 0], ["W", "2b", "1/3", "2/3", 0.4585], ["B", "2a", 0, 0, 0.3376], ["O", "6c", 0.0507, 0.1793, 0.3465], ["O", "6c", 0.1353, 0.619, 0.2282], ["O", "6c", 0.1988, 0.7312, 0.6648]], "relaxed_in": "r²SCAN", "starting_structure": "a calculated one from the Materials Project"}, "values": {"spontaneous_polarisation_μC_per_cm2": 47.2, "switching_barrier_upper_bound_meV_per_atom": 46.1, "polar_well_depth_upper_bound_meV_per_atom": 46.1, "ideal_switching_field_upper_bound_MV_per_cm": 21.8, "its_components_along_the_axes_μC_per_cm2": {"c": 47.2}, "quanta_between_branches_μC_per_cm2": {"c": 25.3}, "shifts_along_the_polarisation_Å": {"Gd": 0.47, "W": 0.25, "B": -0.41, "O1": -0.36, "O2": 0.26, "O3": 0.1}, "reference_band_gap_eV": 3.03, "reference_energy_above_the_crystal_meV_per_atom": 46.1, "reference_structure": {"space_group": "P6_3/m", "cell": {"a": 8.495, "c": 5.294}, "sites": [["Gd", "6h", 0.3701, 0.0901, 0.25], ["W", "2c", "1/3", "2/3", 0.25], ["B", "2a", 0, 0, 0.25], ["O", "6h", 0.0408, 0.8614, 0.25], ["O", "12i", 0.1547, 0.5013, 0.0163]]}}, "ground_state": {"method": "r²SCAN", "program": "dft", "energy_above_hull_meV_per_atom": 0, "magnetic_order": "ferrimagnetic", "kind_of_order_is_decided_in_this_method": false}, "notes_on_the_results": {"notes": ["The shifts of the crystal's sites run from the reference to the crystal, and are measured from the mean of the O atoms. The largest shift in any direction is 0.59 Å, of O.", "The path has a gap at every point that was calculated.", "The search went on to far references, which take a large shear, or a shift of over 1.2 Å for some atom or 0.56 Å as a root mean square. Their paths' values are printed only for comparison, since a real crystal may well not switch by so long a route.", "A far one, in space group P6_322, lies 249 meV per atom above the crystal. Its unrelaxed path's barrier is 249 meV per atom, and it carries 66.6 μC/cm².", "A far one, in space group P6_322, lies 452 meV per atom above the crystal. Its unrelaxed path's barrier is 452 meV per atom, and it carries 47.2 μC/cm².", "The remaining notes are on the crystal's structure and ground state.", "The magnetic order is undecided, since the lowest states are too close to rank with confidence.", "The gap depends on the order: in r²SCAN and on the same k-points, another state, with opposed spins and no net moment, has a gap that is 0.07 eV wider."]}, "run_times": {"this_property": ["r²SCAN relaxation, 5 runs (28 atoms, spin-polarised): from 21 s (32 k-points, 2 steps) to 56 s (45 k-points, 8 steps) on 16 vCPUs (AMD EPYC), summing to 3.0 min.", "r²SCAN single point, 3 runs (28 atoms, spin-polarised): from 33 s (112 k-points) to 38 s (175 k-points) on 16 vCPUs (AMD EPYC), summing to 1.8 min.", "r²SCAN single point with band energies, 8 runs (28 atoms, spin-polarised): from 41 s (112 k-points, bands at 15 k-points) to 76 s (112 k-points, bands at 73 k-points) on 16 vCPUs (AMD EPYC), summing to 7.9 min.", "r²SCAN single point with Berry-phase polarisation, 28 runs (28 atoms, spin-polarised): from 18 s (45 k-points) to 37 s (54 k-points) on 16 vCPUs (AMD EPYC), summing to 13 min.", "The learned potential PET-OMat, screening of polarisation-switching paths (28 atoms, 6 paths): 36 s on 4 vCPUs (AMD EPYC).", "Together these used 6.8 vCPU-hours."]}}